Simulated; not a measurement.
{"formula": "Nd2Te3", "space_group": "Pnma", "property": "a calculation that gave no result", "of": "the gap in a hybrid that is tuned to an exact condition in this crystal", "method": {"name": "an optimally tuned hybrid, starting from the crystal as relaxed in r²SCAN+rVV10", "program": "Our DFT code; Quantum ESPRESSO 7.5 and the patched development version 8.0dev_s227 for the tuning; Wannier90 4.0.3", "in_general": "It is a PBE-based variant of Wing et al.'s hybrid (arXiv:2012.03278). Exact exchange has a share 1/ε∞ at long range. At short range it is tuned until removing an electron from a valence Wannier function costs its level's depth. Elements beyond Ni bring spin–orbit coupling. On 16 simple solids' measured cells, ours missed measured gaps by 0.13 eV on average, 0.4 at worst, allowing for omitted zero-point motion. Quantum ESPRESSO gives the energies, Wannier90 the function, pydefect the images' term and our DFT code the bands. Our own scripts find the share and the function's level and spread, and take spin–orbit coupling and off-mesh edges from a simpler hybrid.", "caveats": ["Our PAW files hold the 4f electrons of Nd in the core, as those of a trivalent ion, so its 4f moments and levels are left out unless a method treats that shell by name."]}, "notes": ["Its times may leave out other runs that it had begun."], "structure": {"cell": {"a": 12.294, "b": 4.411, "c": 11.982}, "sites": [["Nd", "4c", 0.0166, 0.25, 0.1874], ["Nd", "4c", 0.1961, 0.25, 0.4985], ["Te", "4c", 0.1193, 0.25, 0.9428], ["Te", "4c", 0.2748, 0.25, 0.1982], ["Te", "4c", 0.4569, 0.25, 0.8764]], "relaxed_in": "r²SCAN+rVV10", "starting_structure": "a measured one from the Crystallography Open Database"}, "notes_on_the_results": {"notes": ["The hybrid fills other bands than r²SCAN, from which the Wannier function was made, so the tuning can't be done."]}, "run_times": {"this_calculation": ["Our DFT code, r²SCAN DFPT permittivity and Born charges with their ground state (20 atoms, 72 k-points, 256-point k-mesh for the field's response in a reduced basis): 26 min on 16 vCPUs (Intel Xeon)."]}}